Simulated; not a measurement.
{"formula": "Fe4Ni15Ir", "space_group": "P4/mmm", "property": "Bader charges", "method": {"name": "r²SCAN, with Bader's analysis of the density", "program": "our DFT code", "known_error": "In our tests on over 100 crystals, our DFT code's and VASP's mean charges of an element differed by 0.01 e in the median, and by about 0.3 e at most, in perchlorates, where our DFT code's match a calculation with all the electrons."}, "notes": ["Sites are numbered by element in the order of the structure's list, and are given only where an element's atoms differ by 0.05 e or more.", "A Bader charge is not an oxidation state: in a salt it's usually smaller, and in an alloy it also counts how the atoms share the space.", "Our own script averages the atoms' charges, and gives any maximum of the density on a bond between two like atoms of a non-metal or metalloid to those atoms.", "Electrons between the atoms, as in an electride, count as an atom's unless the density has a maximum there.", "The values leave out spin–orbit coupling.", "The remaining notes are on the crystal's structure and ground state.", "r²SCAN puts the magnetic metals Cr, Fe and Co too low in energy beside many of their compounds, so one that has been made can seem unstable, most of all where that element is among its competing phases.", "The magnetic orders were compared without spin–orbit coupling, which is strong on Ir, and can change which is lowest.", "r²SCAN can give a metal moments that are too large, or that the real one lacks, and can choose the wrong order."], "structure": {"cell": {"a": 3.531, "c": 17.675}, "sites": [["Fe", "2g", 0, 0, 0.2037], ["Fe", "2g", 0, 0, 0.4011], ["Ni", "1c", 0.5, 0.5, 0], ["Ni", "2e", 0, 0.5, 0.5], ["Ni", "2h", 0.5, 0.5, 0.2029], ["Ni", "2h", 0.5, 0.5, 0.4011], ["Ni", "4i", 0, 0.5, 0.1043], ["Ni", "4i", 0, 0.5, 0.3022], ["Ir", "1a", 0, 0, 0]], "relaxed_in": "r²SCAN", "starting_structure": "a calculated one from the Alexandria database"}, "values": {"mean_charges_e": {"Fe": 0.52, "Ni": -0.1, "Ir": -0.54}, "charges_of_unlike_sites_e": {"Ni1": 0.17, "Ni2": -0.18, "Ni3": -0.15, "Ni4": -0.17, "Ni5": 0.0, "Ni6": -0.17}, "mean_basin_volumes_Å3": {"Fe": 10.2, "Ni": 10.9, "Ir": 16.0}}, "ground_state": {"method": "r²SCAN", "program": "our DFT code", "energy_above_hull_meV_per_atom": 16, "magnetic_order": "ferromagnetic"}, "run_times": {"this_property": ["Our DFT code, r²SCAN single point with Bader charges (20 atoms, 1,014 k-points, spin-polarised): 4.7 min on 16 vCPUs (Intel Xeon)."]}}